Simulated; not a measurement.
{"property": "core-level binding energies and their shifts (XPS)", "surface": "amorphous Al₂O₃ with 7.2 OH per nm²", "species": "W(NtBu)2(NMe2)2 (bis(tert-butylimido)bis(dimethylamido)tungsten), after a reaction on the surface. It has become C12H31N4W (with H from the slab, bonded to the surface's O). Within the slab 1 Al–O and 1 O–H bonds opened.", "structure_from": "r²SCAN+rVV10 in our DFT code relaxed it, after a search with a learned potential. That search was for the whole adsorbate and met this product on the way, so other products may lie lower, and the barrier to it wasn't calculated. In that functional it lies at -2.10 eV from the clean slab and the free adsorbate.", "series": ["Core levels of the products of the adsorption of compounds of W on amorphous Al₂O₃ with 7.2 OH per nm², changing the ligands", "Core levels of the products of the adsorption of W(NtBu)2(NMe2)2 on hydroxylated amorphous oxides, changing the oxide"], "slab": "The slab was cut from a glass that the learned potential PET-MAD-S 1.6 quenched from the melt, and that r²SCAN+rVV10 relaxed to zero stress. Its lower part is held, and carries three split water molecules. That potential placed the water, and annealed the slab, and r²SCAN+rVV10 then chose among several forms. The cell holds 2 copies of that patch, and the counts and areas in its description are for one. Here its cell has 72 Al, 122 O, 58 H, W, 12 C and 4 N in all, on 2.22 nm², which makes 0.45 of the added species per nm². This is one patch of 1.1 nm² of one glass, whose sites differ from each other and from other patches'. The clean face is metastable, as a rearranged form of a slab of 111 atoms lies about 1.0 eV lower in r²SCAN+rVV10.", "definition": "A binding energy is the energy that takes one electron out of that atom's core shell, with the other electrons relaxed and the nuclei held, as in the main line of an X-ray photoelectron spectrum (XPS). It counts from the clean face's vacuum level, with the substrate's own lines held where they are on the clean face, as spectra are aligned in practice. A measured spectrum counts from the sample's Fermi level, and so lies several eV lower, so it's the distances between the lines here, the substrate's included, that compare with one. A shift is this line less the other, so that a positive one is a higher binding energy. Its initial-state part is the change in the depth of the shell's Kohn–Sham level without a hole, and its final-state part is the rest, which is negative where the hole is better screened. Satellites, multiplets and vibrations are left out.", "method": "Plane-wave PAW DFT in VASP 6.6.1, in r²SCAN, HSE06 and PBEsol, all on that one structure, with a cutoff of 450 eV, real-space projectors, Gaussian smearing of 0.05 eV, the Γ point, and the Coulomb kernel cut off across the vacuum. The PAW files are Al_GW, O, H, W_sv_GW, C and N_GW. Each energy is the difference of two self-consistent total energies, with and without the hole (ΔSCF). The hole is spherical and has no spin, and the rest of the core is frozen. The runs have no spin. The electron leaves the slab. Our own classical correction turns the thin slab, with a hole in every cell, into a thick solid with one hole. It treats the hole as a charge in a layered dielectric (after Komsa and Pasquarello, Phys. Rev. Lett. 110, 095505, 2013), whose permittivity is the slab's own answer to a field in r²SCAN. With a hole the bands' fillings are held, with few or no empty bands, so VASP's warnings of too few bands and of their order are expected. The energy is minimised until a step gains under 3 meV, or for at most 16 steps (twice, if those still gain over 30), in PBEsol from the ground state's orbitals, and then in each other functional from the last one's. That aims at the state which grows out of the ground state, though where the hole pulls an empty level down, electrons can drift into it. Charges are Bader's, from critic2, and count the hole's own. They're only a rough guide to a shift, since a hole makes its atom's basin swell, and the border between two atoms of one element moves easily. So a species' gain of Bader electrons overstates what the hole draws from the slab, most of all where its atom is bonded to the surface. A bond here is a distance within about 0.4 Å of the sum of two covalent radii.", "scale": "The calculation gives only differences, so each functional is made to match one measured line of each element, which no shift depends on: W 4f7/2 at 31.4 eV from the Fermi level in tungsten (as given by the X-Ray Data Booklet), with HSE06 made to match r²SCAN on a smaller cell of it; N 1s at 405.52 eV in NH3 gas (as given by Jana and Herbert, 2023); C 1s at 290.84 eV in CH4 gas (as given by Wang and Chong, 2025); O 1s at 539.9 eV in H2O gas (as given by Ozaki et al., 2016); Al 2p3/2 at 72.7 eV from the Fermi level in aluminium (as given by Preobrajenski et al., 2021), with HSE06 made to match r²SCAN on AlCl3 gas instead. ", "known_errors": "Our lab check was on OH, water and small molecules on oxides, half of them on TiO₂. r²SCAN missed 14 measured shifts between two lines of one element in one sample by 0.30 eV on average, or 11% of their mean size (HSE06 by 0.31 eV and PBEsol by 0.29 eV), and by 1.1 at most, and had the right sign in 14 of the 14 of 0.2 eV or more. It missed 4 distances between lines of unlike elements by 0.34 eV on average, or 0.16% (HSE06 by 0.26 eV and PBEsol by 0.53 eV), and by 0.5 at most. That met our own marks. It had no case like this one, with such a species on this sort of substrate, so these values' errors may be larger. A transition metal's own line in a compound is less sure: r²SCAN missed 6 measured shifts of Ti, Cr, Fe and Co between gases by 0.45 eV on average, or 18% (HSE06 by 0.30 eV). The scale of W and Al is set in a metallic crystal, and carries over to other materials less well. On such scales r²SCAN's binding energies of gases were off from measurements by -0.1 to +0.1 eV for Sn, -1.2 to -0.3 eV for Ti, -1.1 to -0.3 eV for Cr, +0.3 to +0.4 eV for Fe and +0.2 to +0.9 eV for Co (at most 0.3%), and no other element was tested. A distance between such a line and another element's has that error too, and shifts between like compounds should be surer. On the molecules by which we chose the PAW files, r²SCAN's shifts differed on average from those of all-electron PySCF, whose whole core relaxes, by 0.07 eV for W (1%; 4 molecules; 0.03 eV in the final-state part alone), 0.04 eV for N (1%; 8 molecules; 0.02 eV in the final-state part alone), 0.05 eV for C (1%; 10 molecules; 0.03 eV in the final-state part alone), 0.03 eV for O (2%; 8 molecules; 0.05 eV in the final-state part alone) and 0.15 eV for Al (6%; 6 molecules; 0.09 eV in the final-state part alone). In tests on a few insulators and semiconductors, a line moved by 0.03 eV on average and 0.16 at most with the holes twice as far apart, at the same coverage (21 holes, in PBEsol); by 0.03 eV on average and 0.10 at most with a thicker slab (9 holes, in PBEsol); by 0.01 eV on average and 0.08 at most with a finer k-mesh (15 holes, in PBEsol); by 0.03 eV on average and 0.13 at most with a cutoff of 600 eV and exact projectors (9 holes, in r²SCAN). Between our thin slabs of one compound, the distance of the substrate's own lines from each other varies by up to about 0.4 eV (0.7 in SrTiO₃). No shift of a surface species from a free molecule was checked against measurements, and such a one also has the error of the face's vacuum level. The lines are for this coverage, and include the field of the species in the other cells. In three PBEsol tests outside metals, a quarter of the coverage moved a line by 0.14 to 0.37 eV, or 14 to 27% of the species' change to the vacuum level. A line also depends on its structure: bonds 0.02 Å shorter moved one molecule's Hf 4f by 0.22 eV.", "substrate": {"about": "Its own lines are of a hole on one atom near the clean slab's middle, which is only 5 Å under its outermost atoms, moved by their initial-state shifts to the mean of that element's atoms there.", "binding_energy_eV": {"Al 2p3/2": {"r²SCAN": 79.2, "HSE06": 79.16, "PBEsol": 78.93}, "O 1s": {"r²SCAN": 536.03, "HSE06": 535.99, "PBEsol": 536.04}}, "standard_deviation_of_those_atoms'_levels_in_r²SCAN_eV": {"Al": 0.38, "O": 0.44}, "electronic_permittivity_in_the_slab's_middle_in_r²SCAN": 2.8, "change_of_the_vacuum_level_from_the_clean_face's_in_r²SCAN_eV": -0.65}, "lines": [{"line": "W 4f7/2", "atom": "W1", "which_is": "W in C12H31N4W, bonded to 4 N, and to O of the surface", "atoms_like_it_with_itself": 1, "bond_lengths_ang": {"N": [1.76, 1.76, 2.02, 2.23], "surface O": [2.15]}, "height_over_the_clean_face's_outermost_heavy_atom_ang": 1.3, "binding_energy_eV": {"r²SCAN": 38.8, "HSE06": 38.98, "PBEsol": 38.47}, "shifts": [{"from": "free W(NtBu)2(NMe2)2's W bonded to 4 N", "eV": {"r²SCAN": 0.66, "HSE06": 0.67, "PBEsol": 0.6}, "initial-state_part_in_r²SCAN_eV": 1.25, "final-state_part_in_r²SCAN_eV": -0.59}], "in_r²SCAN": {"bader_charge_without_and_with_the_hole_e": [2.45, 2.21], "species'_gain_of_bader_electrons_with_the_hole": 0.15, "correction_for_the_hole's_images_already_included_eV": 1.99}}, {"line": "N 1s", "atom": "N2", "which_is": "N in C12H31N4W, bonded to H, 2 C and W", "atoms_like_it_with_itself": 1, "bond_lengths_ang": {"H": [1.03], "C": [1.47, 1.48], "W": [2.23]}, "hydrogen_bonds": ["donated to O, 1.81 Å from the H"], "height_over_the_clean_face's_outermost_heavy_atom_ang": 0.2, "binding_energy_eV": {"r²SCAN": 405.16, "HSE06": 405.3, "PBEsol": 405.2}, "shifts": [{"from": "free W(NtBu)2(NMe2)2's N bonded to 2 C and W", "eV": {"r²SCAN": 1.84, "HSE06": 1.92, "PBEsol": 1.7}, "initial-state_part_in_r²SCAN_eV": 2.06, "final-state_part_in_r²SCAN_eV": -0.22}], "in_r²SCAN": {"bader_charge_without_and_with_the_hole_e": [-1.22, -1.23], "species'_gain_of_bader_electrons_with_the_hole": 0.11, "correction_for_the_hole's_images_already_included_eV": 1.88}}, {"line": "C 1s", "atom": "C3", "which_is": "C in C12H31N4W, bonded to 3 H and N", "atoms_like_it_with_itself": 3, "bond_lengths_ang": {"H": [1.09, 1.1, 1.1], "N": [1.47]}, "height_over_the_clean_face's_outermost_heavy_atom_ang": 0.6, "binding_energy_eV": {"r²SCAN": 290.61, "HSE06": 290.64, "PBEsol": 290.53}, "shifts": [{"from": "free W(NtBu)2(NMe2)2's C bonded to 3 H and N", "eV": {"r²SCAN": -0.26, "HSE06": -0.25, "PBEsol": -0.3}, "initial-state_part_in_r²SCAN_eV": 0.55, "final-state_part_in_r²SCAN_eV": -0.81}], "in_r²SCAN": {"bader_charge_without_and_with_the_hole_e": [0.33, -0.78], "species'_gain_of_bader_electrons_with_the_hole": 0.07, "range_of_the_like_atoms'_initial-state_shifts_from_this_one_eV": [-0.08, 0.16], "correction_for_the_hole's_images_already_included_eV": 1.91}}, {"line": "C 1s", "atom": "C4", "which_is": "C in C12H31N4W, bonded to 3 H and N", "atoms_like_it_with_itself": 1, "bond_lengths_ang": {"H": [1.09, 1.09, 1.1], "N": [1.47]}, "height_over_the_clean_face's_outermost_heavy_atom_ang": 0.9, "binding_energy_eV": {"r²SCAN": 291.53, "HSE06": 291.59, "PBEsol": 291.41}, "shifts": [{"from": "free W(NtBu)2(NMe2)2's C bonded to 3 H and N", "eV": {"r²SCAN": 0.66, "HSE06": 0.7, "PBEsol": 0.58}, "initial-state_part_in_r²SCAN_eV": 1.28, "final-state_part_in_r²SCAN_eV": -0.62}], "in_r²SCAN": {"bader_charge_without_and_with_the_hole_e": [0.26, -0.8], "species'_gain_of_bader_electrons_with_the_hole": 0.08, "correction_for_the_hole's_images_already_included_eV": 1.91}}, {"line": "N 1s", "atom": "N5", "which_is": "N in C12H31N4W, bonded to 2 C and W", "atoms_like_it_with_itself": 1, "bond_lengths_ang": {"C": [1.46, 1.47], "W": [2.02]}, "hydrogen_bonds": ["accepted from O, 2.01 Å from the H"], "height_over_the_clean_face's_outermost_heavy_atom_ang": 0.9, "binding_energy_eV": {"r²SCAN": 403.46, "HSE06": 403.52, "PBEsol": 403.62}, "shifts": [{"from": "free W(NtBu)2(NMe2)2's N bonded to 2 C and W", "eV": {"r²SCAN": 0.14, "HSE06": 0.13, "PBEsol": 0.12}, "initial-state_part_in_r²SCAN_eV": 0.84, "final-state_part_in_r²SCAN_eV": -0.7}], "in_r²SCAN": {"bader_charge_without_and_with_the_hole_e": [-1.24, -1.18], "species'_gain_of_bader_electrons_with_the_hole": 0.11, "correction_for_the_hole's_images_already_included_eV": 1.94}}, {"line": "N 1s", "atom": "N6", "which_is": "N in C12H31N4W, bonded to C and W", "atoms_like_it_with_itself": 2, "bond_lengths_ang": {"C": [1.44], "W": [1.76]}, "height_over_the_clean_face's_outermost_heavy_atom_ang": 2.3, "binding_energy_eV": {"r²SCAN": 402.6, "HSE06": 402.72, "PBEsol": 402.76}, "shifts": [{"from": "free W(NtBu)2(NMe2)2's N bonded to C and W", "eV": {"r²SCAN": 0.54, "HSE06": 0.59, "PBEsol": 0.48}, "initial-state_part_in_r²SCAN_eV": 1.1, "final-state_part_in_r²SCAN_eV": -0.56}], "in_r²SCAN": {"bader_charge_without_and_with_the_hole_e": [-1.2, -1.1], "species'_gain_of_bader_electrons_with_the_hole": 0.14, "correction_for_the_hole's_images_already_included_eV": 1.98}}, {"line": "C 1s", "atom": "C7", "which_is": "C in C12H31N4W, bonded to N and 3 C", "atoms_like_it_with_itself": 2, "bond_lengths_ang": {"N": [1.44], "C": [1.53, 1.53, 1.53]}, "height_over_the_clean_face's_outermost_heavy_atom_ang": 3.5, "binding_energy_eV": {"r²SCAN": 291.37, "HSE06": 291.48, "PBEsol": 291.44}, "shifts": [{"from": "free W(NtBu)2(NMe2)2's C bonded to N and 3 C", "eV": {"r²SCAN": 0.39, "HSE06": 0.4, "PBEsol": 0.33}, "initial-state_part_in_r²SCAN_eV": 0.86, "final-state_part_in_r²SCAN_eV": -0.47}], "in_r²SCAN": {"bader_charge_without_and_with_the_hole_e": [0.48, -0.65], "species'_gain_of_bader_electrons_with_the_hole": 0.08, "correction_for_the_hole's_images_already_included_eV": 2.08}}, {"line": "C 1s", "atom": "C8", "which_is": "C in C12H31N4W, bonded to 3 H and C", "atoms_like_it_with_itself": 6, "bond_lengths_ang": {"H": [1.09, 1.09, 1.09], "C": [1.53]}, "height_over_the_clean_face's_outermost_heavy_atom_ang": 4.3, "binding_energy_eV": {"r²SCAN": 290.24, "HSE06": 290.29, "PBEsol": 290.23}, "shifts": [{"from": "free W(NtBu)2(NMe2)2's C bonded to 3 H and C", "eV": {"r²SCAN": 0.39, "HSE06": 0.4, "PBEsol": 0.34}, "initial-state_part_in_r²SCAN_eV": 0.83, "final-state_part_in_r²SCAN_eV": -0.44}], "in_r²SCAN": {"bader_charge_without_and_with_the_hole_e": [-0.03, -1.07], "species'_gain_of_bader_electrons_with_the_hole": 0.07, "range_of_the_like_atoms'_initial-state_shifts_from_this_one_eV": [-0.24, 0.08], "correction_for_the_hole's_images_already_included_eV": 2.11}}, {"line": "O 1s", "atom": "O9", "which_is": "surface O bonded to H and Al, and to W of the species", "atoms_like_it_with_itself": 1, "bond_lengths_ang": {"H": [0.96], "Al": [1.9], "species W": [2.15]}, "height_over_the_clean_face's_outermost_heavy_atom_ang": -0.6, "binding_energy_eV": {"r²SCAN": 537.14, "HSE06": 537.15, "PBEsol": 537.13}, "shifts": [{"from": "the substrate's own line", "eV": {"r²SCAN": 1.11, "HSE06": 1.15, "PBEsol": 1.09}, "initial-state_part_in_r²SCAN_eV": 0.83, "final-state_part_in_r²SCAN_eV": 0.28}], "in_r²SCAN": {"bader_charge_without_and_with_the_hole_e": [-1.39, -0.9], "correction_for_the_hole's_images_already_included_eV": 1.86}}, {"line": "Al 2p3/2", "atom": "Al10", "which_is": "surface Al bonded to 4 O", "atoms_like_it_with_itself": 1, "bond_lengths_ang": {"O": [1.74, 1.78, 1.79, 1.81]}, "height_over_the_clean_face's_outermost_heavy_atom_ang": -3.0, "binding_energy_eV": {"r²SCAN": 79.34, "HSE06": 79.31, "PBEsol": 79.13}, "shifts": [{"from": "the substrate's own line", "eV": {"r²SCAN": 0.14, "HSE06": 0.16, "PBEsol": 0.19}, "initial-state_part_in_r²SCAN_eV": 0.03, "final-state_part_in_r²SCAN_eV": 0.11}], "in_r²SCAN": {"bader_charge_without_and_with_the_hole_e": [2.48, 2.94], "correction_for_the_hole's_images_already_included_eV": 1.68}}, {"line": "O 1s", "atom": "O11", "which_is": "surface O bonded to 2 Al", "atoms_like_it_with_itself": 1, "bond_lengths_ang": {"Al": [1.7, 1.72]}, "height_over_the_clean_face's_outermost_heavy_atom_ang": -4.9, "binding_energy_eV": {"r²SCAN": 534.6, "HSE06": 534.54, "PBEsol": 534.67}, "shifts": [{"from": "the substrate's own line", "eV": {"r²SCAN": -1.43, "HSE06": -1.45, "PBEsol": -1.37}, "initial-state_part_in_r²SCAN_eV": -1.31, "final-state_part_in_r²SCAN_eV": -0.12}], "in_r²SCAN": {"bader_charge_without_and_with_the_hole_e": [-1.64, -0.91], "correction_for_the_hole's_images_already_included_eV": 1.63}}, {"line": "O 1s", "atom": "O12", "which_is": "surface O bonded to 2 Al", "atoms_like_it_with_itself": 1, "bond_lengths_ang": {"Al": [1.74, 1.79]}, "hydrogen_bonds": ["accepted from N, 1.81 Å from the H"], "height_over_the_clean_face's_outermost_heavy_atom_ang": -2.4, "binding_energy_eV": {"r²SCAN": 535.36, "HSE06": 535.31, "PBEsol": 535.45}, "shifts": [{"from": "the substrate's own line", "eV": {"r²SCAN": -0.68, "HSE06": -0.68, "PBEsol": -0.59}, "initial-state_part_in_r²SCAN_eV": -0.46, "final-state_part_in_r²SCAN_eV": -0.22}], "in_r²SCAN": {"bader_charge_without_and_with_the_hole_e": [-1.62, -0.92], "correction_for_the_hole's_images_already_included_eV": 1.72}}], "agreement_of_the_functionals": {"shifts_whose_sign_they_agree_on": 12, "shifts_whose_sign_they_disagree_on": 0, "their_mean_span": "0.08 eV, or 12% of the shifts' mean size"}, "clean_face's_top_atoms'_binding_energies_in_r²SCAN_eV": ["O bonded to H and 2 Al, 1.3 Å deep: 537.32", "O bonded to H and 2 Al, 2.4 Å deep: 537.54", "Al bonded to 5 O, 1.4 Å deep: 79.40", "Al bonded to 5 O, 3.2 Å deep: 79.84", "O bonded to H and Al, 0.0 Å deep: 536.31", "O bonded to H and Al, 0.5 Å deep: 537.19", "O bonded to H and 3 Al, 2.9 Å deep: 537.35", "Al bonded to 6 O, 2.8 Å deep: 79.67", "O bonded to 3 Al, 2.8 Å deep: 535.97", "O bonded to 3 Al, 2.8 Å deep: 536.76", "Al bonded to 4 O, 3.0 Å deep: 79.31", "O bonded to 2 Al, 2.5 Å deep: 535.84"], "structure": {"about": "In Å, with z along the outward normal. The atoms with lines are numbered, and the rest of the species and the slab's nearest atoms follow.", "cell_ang": [[14.947, 0.0, 0.0], [-0.473, 14.837, 0.0], [0.0, 0.0, 27.0]], "atoms": ["W1 0.00 0.00 0.00", "N2 0.81 -1.78 -1.06", "C3 -1.49 2.57 -0.70", "C4 0.59 -3.07 -0.38", "N5 -0.19 1.98 -0.38", "N6 1.44 0.12 1.01", "C7 -2.03 -0.81 2.23", "C8 -2.23 0.50 3.00", "O9 -1.10 -0.16 -1.84", "Al10 -0.48 -3.17 -4.33", "O11 -1.95 -4.92 -6.15", "O12 -0.04 -1.60 -3.72", "H 0.30 -1.80 -1.96", "C -3.38 -1.43 1.89", "C -1.19 -1.78 3.06", "N -1.35 -0.51 1.00", "H -2.82 1.20 2.41", "H -1.26 0.96 3.22", "H -2.75 0.32 3.95", "H -3.25 -2.34 1.31", "H -3.93 -1.69 2.81", "H -3.99 -0.74 1.31", "H -0.22 -1.34 3.29", "H -1.03 -2.71 2.51", "H -1.69 -2.02 4.00", "C 2.89 -1.30 2.34", "C 2.53 0.14 1.94", "C 2.09 0.91 3.19", "C 3.76 0.81 1.32", "H 2.01 -1.82 2.73", "H 3.27 -1.85 1.48", "H 3.66 -1.29 3.11", "H 1.79 1.93 2.93", "H 1.23 0.42 3.66", "H 2.90 0.96 3.92", "H 4.08 0.28 0.42", "H 4.59 0.80 2.03", "H 3.55 1.86 1.08", "C 2.23 -1.62 -1.44", "H 2.35 -0.69 -2.00", "H 2.86 -1.57 -0.56", "H 2.56 -2.46 -2.07", "H -0.48 -3.22 -0.24", "H 1.08 -3.05 0.60", "H 1.01 -3.88 -0.97", "C 0.58 2.98 0.37", "H -2.11 1.90 -1.28", "H -1.34 3.49 -1.29", "H -2.03 2.84 0.22", "H 1.59 2.64 0.54", "H 0.11 3.19 1.34", "H 0.61 3.91 -0.20", "H -2.04 -0.14 -1.65", "Al -1.68 -3.43 -6.92", "Al -1.44 -6.52 -6.52", "O 0.81 -4.36 -4.04", "Al -0.75 0.05 -3.70", "O -2.12 -3.70 -3.82", "O -0.31 -2.67 -6.06", "H 0.23 1.73 -2.32", "H 2.94 2.08 -1.14", "Al 0.85 -1.18 -5.83", "O 5.09 -1.12 -1.27", "H 1.91 3.91 -2.26", "H -2.76 5.54 -1.05", "O -0.60 0.02 -5.57", "O 1.10 4.29 -2.65", "H -0.62 -5.74 -1.60", "O -2.52 0.81 -3.73", "O 3.81 -3.96 -3.78", "O 0.26 1.57 -3.30", "H 4.43 -2.64 -3.92", "O -1.22 3.64 -4.02", "O 4.23 0.52 -3.59", "H 5.53 -1.94 -1.05", "O -3.17 -2.48 -6.41"]}, "run_times": ["the ground state of a slab in VASP, in PBEsol and then r²SCAN and then HSE06, with its answer to a field (269 atoms): 6,719 s on 16 vCPUs (AMD EPYC).", "a core hole of a slab in VASP, in PBEsol and then r²SCAN and then HSE06, 12 runs (269 atoms): 3,546 to 5,782 s each on 16 vCPUs (AMD EPYC, Intel Xeon)."]}